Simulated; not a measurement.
{"film": "amorphous In–Zn oxide (In:Zn = 2:1)", "defect": "an oxygen vacancy", "method": "Plane-wave PAW DFT in VASP 6.6.1, with the potentials In_d, Ga_d_GW, Zn, O and H, at 450 eV, in a periodic amorphous cell of about 72 metal atoms, made self-consistent at the one k-point (¼, ¼, ¼). Each run begins with a rough one in PBEsol, which in a charged cell gives a BRMIX warning, as it starts from neutral atoms. Every run is a single point at a structure that r²SCAN relaxed in our DFT code, in a cell that a learned potential had quenched. A defect's structure is a minimum from a search about one site. It needn't be the lowest there, nor its charge the stable one. The cell has one defect for about 100 O, and a uniform background cancels any charge. Its O are matched to the perfect film's by the least movement, which also names any vacant site, and a distance from the defect is from the nearest of that site and its H. r²SCAN and LAK are meta-GGAs, and HSE06 is a screened hybrid. A shift is a core electron's binding energy, as XPS sees it, less its element's mean in the perfect cell. An initial-state shift has no hole, and is that of the depth of r²SCAN's 1s level, for the metals too. A shift with the hole comes from the cost in total energy of taking an electron from one atom's O 1s, In 3d, Ga 2p or Zn 2p shell and out of the cell, while the valence electrons relax, without spin, and the atoms and the other core electrons are held. That cost less the 1s level's depth is set against its mean over eight O, or two atoms of that metal, drawn at random from the perfect cell, and the difference is added to the initial-state shift. A defect's cell is aligned with the perfect one on the levels of the half of the atoms that lie furthest from the defect. The atoms described are any hydroxyl's O, the nearest metal to any H on metal and, where electrons are trapped, the nearby metal or pair of metals whose spheres gain most s electrons in r²SCAN. Beside an H, those must also match the metals that hold the electrons in our DFT code. If that leaves no O or no metal, the most changed one is added, which is that within 4 Å whose 1s level the defect moves most, up or down. In, Ga and Zn count as bonded to O within 2.65, 2.35 and 2.5 Å, and to H within 2.45, 2.2 and 2.25, and H to O within 1.3.", "film's_making": "The film is modelled by 8 cubic, periodic and stoichiometric cells of 168 atoms, with no surface and no hydrogen of their own. A learned potential cooled each from a melt, at 30 K/ps from 1,900 to 700 K, at no pressure. Most compositions were cooled more slowly, but those like this one then tend to crystallise. r²SCAN relaxed the cells to zero pressure, though a cube keeps a shear stress of about 1 GPa, and aged them: it put a vacancy (neutral, and +2) or a proton at each O, or a hydride beside each metal atom, relaxed, undid that and relaxed again, and kept any form that was over 0.04 eV lower with no O–O or metal–metal bond. A wider search can still find lower ones. A sputtered or ALD film isn't made so, and its structure may differ.", "known_errors": "An initial-state shift can have the wrong sign beside a defect: in our first 450 or so defects, r²SCAN's hole added 0.4 to 1.0 eV at a hydroxyl, and took 0.3 to 1.0 eV from a metal with trapped electrons, 0.2 ± 0.1 from a hydride's metal and 0.1 ± 0.2 from an O beside a vacancy. Beside a charged defect that was alone, with no free carriers, the shifts would be roughly 0.2 eV higher for each positive charge and lower for each negative one, which can be 100% of them, and that isn't added. The few drawn atoms leave the zero of the shifts with a hole unsure by about 0.04 eV, or 8% of a shift of 0.5 eV. In five defects' cells, a cutoff of 600 eV or four k-points moved r²SCAN's shifts by at most 0.01 eV, or 2% of their mean size. Between gases, such shifts were within about 5% of those of PySCF with all electrons, though each metal had only two or three gases. No larger cell was tried, and no second code has repeated a film.", "lab_check": "Against hydroxyls' measured O 1s shifts in eight crystalline hydroxides and oxyhydroxides, r²SCAN's were 14% (0.16 eV) off on average, mostly too small, which passes our bar of 25%. LAK's and HSE06's were 12% off. In amorphous InGaZnO₄, ZnGa₂O₄ and ZnAl₂O₄, seven separations of O 1s from a metal's line, less the same in that metal's own oxide, were 92% (0.23 eV) off in r²SCAN, which misses that bar, though the sources themselves scatter by 0.1 to 0.3 eV. The shifts of metal–metal bonds in GaSe and InSe had the right sign and were 33% too small, but are too few for a test. No shift at a vacancy or a hydride was checked.", "series": "XPS shifts: oxygen vacancies in amorphous In–Zn oxide (In:Zn = 2:1)", "cell": {"name": "cell 2, site 166", "atoms_with_no_defect": "In48 Zn24 O96", "side_Å": 13.0, "film's_density_g/cm³": 6.48}, "charge": "+2", "metals_about_the_vacant_site_in_the_perfect_film": "In3Zn", "atoms_within_4_Å_of_the_defect_or_described_below,_by_their_numbers_in_this_cell,_xyz_in_Å": "the vacant site: 0.00 0.00 0.00; Zn 65: -0.31 1.64 -0.84; O 112: -1.59 0.13 -1.00; O 95: 0.66 1.62 0.90; In 29: -0.01 -0.37 2.06; O 116: 1.93 -0.87 1.08; In 35: -1.31 -1.90 -0.80; O 91: -0.51 -2.40 1.04; In 11: 2.63 1.02 0.42; O 161: -2.16 0.04 1.88; O 140: 0.53 -2.52 -1.59; O 123: 2.52 1.13 -1.65; In 12: 1.49 -2.91 0.45; O 105: -1.82 2.80 -0.27; In 37: -3.13 1.22 0.33; O 149: 0.42 3.01 -2.08; O 101: 0.76 0.96 3.54", "about_this_form": ["The film doesn't go back once this defect is undone, so its changes include a lasting rearrangement."], "atoms": [{"line": "O 1s of atom 116", "is": "the most changed O within 4 Å", "neighbours_(and_how_many_O_each_metal_has)": "In at 2.12 Å (5 O), In at 2.18 Å (6 O), In at 2.22 Å (5 O), In at 2.23 Å (6 O)", "from_the_defect_Å": 2.38, "in_the_perfect_film": "In at 2.07 Å (6 O), In at 2.09 Å (5 O), In at 2.11 Å (6 O)", "moved_from_there_Å": 1.02, "initial-state_shift_in_r²SCAN_eV": 0.34, "of_which_the_change_from_the_perfect_film_eV": 0.8, "shift_with_the_hole_eV": {"r²SCAN": 0.34, "LAK": 0.37, "HSE06": 0.38}}, {"line": "In 3d of atom 12", "is": "the most changed metal within 4 Å", "neighbours": "O at 2.08, 2.15, 2.18, 2.22, 2.29 and 2.34 Å; nearest metal In at 3.23 Å", "from_the_defect_Å": 3.3, "in_the_perfect_film": "O at 2.11, 2.14, 2.20, 2.21, 2.22 and 2.28 Å; nearest metal In at 3.17 Å", "moved_from_there_Å": 0.16, "initial-state_shift_in_r²SCAN_eV": 0.42, "of_which_the_change_from_the_perfect_film_eV": 0.38, "shift_with_the_hole_eV": {"r²SCAN": 0.4, "LAK": 0.42, "HSE06": 0.43}}], "other_atoms_within_4_Å": {"columns": "the atom (and its neighbours), its distance from the defect in Å, its initial-state shift in r²SCAN, and the change in that from the perfect film, in eV", "rows": ["Zn 65 (4 O) 1.87 0.08 -0.09", "O 112 (In2Zn2) 1.88 0.03 0.21", "O 95 (In3Zn) 1.97 0.24 0.33", "In 29 (6 O, was 5 O) 2.10 0.12 0.20", "In 35 (4 O, was 5 O) 2.44 0.26 0.38", "O 91 (In3Zn) 2.67 0.66 0.26", "In 11 (5 O, was 6 O) 2.85 -0.15 0.30", "O 161 (In3Zn, was In2Zn) 2.87 0.37 0.30", "O 140 (In3Zn) 3.02 0.34 0.34", "O 123 (In2Zn) 3.22 -0.01 0.34", "O 105 (In3Zn) 3.36 -0.14 0.10", "In 37 (5 O) 3.38 0.16 0.27", "O 149 (In2Zn2) 3.69 0.31 0.24", "O 101 (In3) 3.74 -0.48 -0.28"]}, "initial-state_shifts_in_r²SCAN_of_the_cell's_95_O": {"mean_change_from_the_perfect_film_of_the_10_within_4_Å_eV": 0.26, "greatest_eV": {"here": 0.79, "at_the_same_sites_in_the_perfect_film": 0.72}, "number_over_+0.8_eV": {"here": 0, "at_the_same_sites_in_the_perfect_film": 0}}, "rough_addition_to_the_shifts_beside_the_defect_if_it_were_alone,_with_no_background_or_free_carriers,_as_a_point_charge_in_the_film's_calculated_static_permittivity_eV": 0.36, "mean_seconds_for_one_hole_on_16_vCPUs,_with_the_last_two_starting_from_r²SCAN's_orbitals": {"the start in PBEsol": 258, "r²SCAN": 550, "LAK": 592, "HSE06": 2368}, "run_times": ["r²SCAN ground state, with core levels and field gradients, in VASP, 2 runs (167 to 168 atoms): 731 to 737 s each on 16 vCPUs (AMD EPYC, Intel Xeon).", "single points with a core hole in r²SCAN, then LAK, then HSE06, in VASP, 2 runs (167 atoms): 3,034 to 4,510 s each on 16 vCPUs (AMD EPYC, Intel Xeon).", "LAK ground state, with core levels and field gradients, in VASP (167 atoms): 517 s on 16 vCPUs (AMD EPYC).", "HSE06 ground state, with core levels and field gradients, in VASP (167 atoms): 3,269 s on 16 vCPUs (AMD EPYC)."]}